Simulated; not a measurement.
{"formula": "Cu2ZnSiTeS3", "space_group": "Cm", "property": "point defect", "of": {"defect": "Zn vacancy"}, "method": {"name": "DD-RSH-CAM supercell at one k-point, with the atoms held where r²SCAN left them after a search in PBEsol, and corrected for its size", "program": "VASP 6.6.1, with our DFT code for the band gap and the permittivities, and pydefect 0.10.1 for the correction"}, "notes": ["Charges from +2 to −2 were calculated, in a supercell of 48 atoms whose images lie 10.1 Å apart. There, at one mean-value k-point, away from Γ, VASP relaxed 24 defect structures with PBEsol, and then, with r²SCAN, the best at each charge that the defect held. A relaxation stops, often at its first step in the second functional, once it is predicted to gain under 4 meV more in the first or 8 meV in the second, and that gain is counted. One that runs out of steps may have up to 50 meV left. The size correction (after Kumagai and Oba) uses a static permittivity of 9.5 to 10.7 by axis.", "The remaining notes are on the crystal's structure and ground state.", "r²SCAN puts Cu's and Ag's filled d levels too high, so such a compound's gap is typically 0.6 to 1.1 eV too narrow, and can close."], "caution": "Some of these results are doubtful; see the notes after them.", "values": {"stable_charges": null, "transition_levels": null}, "structure": {"cell": {"a": 7.723, "b": 7.565, "c": 6.612, "beta": 124.77}, "sites": [["Cu", "4b", 0, 0.2187, 0], ["Zn", "2a", 0.4912, 0, 0.46], ["Si", "2a", 0.9632, 0, 0.4617], ["Te", "2a", 0.3554, 0, 0.7403], ["S", "2a", 0.8618, 0, 0.7052], ["S", "4b", 0.3581, 0.2681, 0.2246]], "relaxed_in": "r²SCAN", "starting_structure": "a calculated one from the Open Quantum Materials Database"}, "ground_state": {"method": "r²SCAN", "program": "our DFT code", "energy_above_hull_meV_per_atom": 50, "magnetic_order": "none"}, "notes_on_the_results": {"notes": ["VASP then ran DD-RSH-CAM on three of the defect's structures and on the perfect cell, with the atoms held. Those are the states that were stable in r²SCAN or might become so, and the hybrid hasn't tested any other charge. The valence-band top is the perfect cell's highest level, moved by r²SCAN's step from its k-point to the true top, and the gap of 2.2 eV is DD-RSH-CAM's by our DFT code. These values leave out spin–orbit coupling, which hardly changes the ground state's gap. DD-RSH-CAM's share of exact exchange falls from 100% at short range to 13% at long range, which is the inverse of the crystal's electronic permittivity, and is half way between at 0.4 Å. In our tests DD-RSH-CAM gives Cu₂O its measured gap, but makes those of CuCl, CuBr and CuI 0.5 to 0.8 eV too wide.", "Its levels in DD-RSH-CAM aren't settled, since at a charge of 0 a carrier has a wide orbital, which in so small a cell gains up to 0.2 eV too much by exchange with itself.", "Counting from the valence-band top, the study from r²SCAN's energies, in HSE06's gap of 1.8 eV, has (0/−1) at 0.12 eV; (−1/−2) at 0.53 eV. That puts (0/−1) 1.73 eV and (−1/−2) 1.31 eV below HSE06's conduction-band bottom.", "These further numbers aren't settled. By DD-RSH-CAM's own states, at 0, −1 and −2, (0/−1) lies 0.33 eV above the valence-band top, and (−1/−2) lies 0.87 eV above the valence-band top. The energy of so spread a hole depends on the cell. At its one k-point, the perfect crystal's highest filled level lies 0.04 eV below the valence-band top, and the hole gains up to 0.24 eV by exchange with itself."], "on_the_method": {"known_error": "This sort of defect wasn't checked systematically, but donors' levels deeper than 0.1 eV were 0.4 eV from measured ones on average, and anion vacancies' 0.2 eV."}}, "run_times": {"this_property": ["Our DFT code, r²SCAN DFPT permittivity and Born charges with their ground state (8 atoms, 128 k-points, further k-points of its own for the field's response): 36 s on 16 vCPUs (AMD EPYC).", "Our DFT code, RPA@r²SCAN dielectric matrix at one q-point with its ground state (8 atoms, 4 k-points, 662 empty bands, 150 eV screening cutoff): 17 s on 16 vCPUs (AMD EPYC).", "Our DFT code, DD-RSH-CAM single point (8 atoms, 100 k-points): 46 s on 16 vCPUs (AMD EPYC).", "Our DFT code, DD-RSH-CAM's screened stand-in single point with band energies (8 atoms, 100 k-points, bands at 3 k-points): 68 s on 16 vCPUs (AMD EPYC).", "Our DFT code, r²SCAN single point (8 atoms, 60 k-points): 8 s on 4 vCPUs (AMD EPYC).", "Our DFT code, HSE06 single point with band energies (8 atoms, 100 k-points, bands at 3 k-points): 75 s on 16 vCPUs (AMD EPYC).", "Our DFT code, r²SCAN single point with band energies (8 atoms, 128 k-points, bands at 4 k-points): 14 s on 4 vCPUs (AMD EPYC).", "Our DFT code, r²SCAN DFPT Γ-point phonons, permittivity and Born charges with their ground state (8 atoms, 128 k-points, further k-points of its own for the field's response): 55 s on 16 vCPUs (AMD EPYC).", "pydefect, finite-size charge corrections, 19 runs: 2 to 3 s each on 4 vCPUs, summing to 45 s.", "Its runs, timed or not, include those on the perfect crystal, and the semilocal search for the defect's structures."]}}